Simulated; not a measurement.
{"formula": "ZnMoTeO6", "space_group": "P2_12_12", "property": "point defect", "of": {"defect": "interstitial O"}, "method": {"name": "HSE06 supercell at one k-point, with the atoms held where r²SCAN+rVV10 left them after a search in PBEsol, and corrected for its size", "program": "VASP 6.6.1, with our DFT code for the band gap and the permittivities, and pydefect 0.10.1 for the correction", "known_error": "This sort of defect wasn't checked systematically, but donors' levels deeper than 0.1 eV were 0.3 eV from measured ones on average, and anion vacancies' 0.5 eV."}, "notes": ["Charges from +2 to −2 were calculated, in a supercell of 72 atoms whose images lie 10.3 Å apart. There, at one mean-value k-point, away from Γ, VASP relaxed 16 defect structures with PBEsol, and then, with r²SCAN+rVV10, the best at each charge that the defect held. A relaxation stops, often at its first step in the second functional, once it is predicted to gain under 4 meV more in the first or 8 meV in the second, and that gain is counted. One that runs out of steps may have up to 50 meV left. The size correction (after Kumagai and Oba) uses a static permittivity of 7 to 23 by axis.", "Each charge's spin was chosen at a k-point that splits degenerate levels, and in PBEsol unless another came close there, so a higher one may be the true one. Only its likeliest places were calculated, so a lower one may have been missed. Only the nearest neighbours are listed, so longer bonds may be left out.", "The remaining notes are on the crystal's structure and ground state.", "In a wide-gap oxide of Ti, V, Nb, Ta, Mo or W, the gap in r²SCAN+rVV10 is typically 0 to 15% below the measured edge of absorption, by our tests."], "caution": "Some of these results are doubtful; see the notes after them.", "structure": {"cell": {"a": 5.019, "b": 5.241, "c": 8.812}, "sites": [["Zn", "2a", 0, 0, 0.0237], ["Mo", "2b", 0, 0.5, 0.6892], ["Te", "2b", 0, 0.5, 0.2478], ["O", "4c", 0.1523, 0.2845, 0.5721], ["O", "4c", 0.2238, 0.6745, 0.1072], ["O", "4c", 0.2367, 0.1772, 0.2068]], "relaxed_in": "r²SCAN+rVV10", "starting_structure": "a measured one from the Crystallography Open Database"}, "values": {"host_band_gap_eV": 4.13, "stable_charges": [2, 1, 0, -2], "transition_levels": [{"charges": "+2/+1", "above_valence_band_eV": 0.96, "below_conduction_band_eV": 3.17}, {"charges": "+1/0", "above_valence_band_eV": 1.06, "below_conduction_band_eV": 3.07}, {"charges": "0/-2", "above_valence_band_eV": 2.53, "below_conduction_band_eV": 1.6}]}, "ground_state": {"method": "r²SCAN+rVV10", "program": "our DFT code", "energy_above_hull_meV_per_atom": 13, "magnetic_order": "none"}, "notes_on_the_results": {"notes": ["VASP then ran HSE06 on five of the defect's structures and on the perfect cell, with the atoms held. Those are the states that were stable in r²SCAN or might become so, and the hybrid hasn't tested any other charge. The valence-band top is the perfect cell's highest level, moved by r²SCAN's step from its k-point to the true top, and the gap of 4.1 eV is HSE06's by our DFT code. These values leave out spin–orbit coupling, which narrows the ground state's gap by 0.03 eV.", "As the Fermi level rises through the gap, the defect's charge goes from +2 to +1, then 0, then −2. (+2/+1) lies 0.96 eV above the valence-band top and 3.17 eV below the conduction-band bottom. (+1/0) lies 1.06 eV above the valence-band top and 3.07 eV below the conduction-band bottom. (0/−2) lies 2.53 eV above the valence-band top and 1.60 eV below the conduction-band bottom. It takes more than one electron at once (negative U), and there the charge −1 lies 0.57 eV higher.", "Counting from the valence-band top, the study from r²SCAN+rVV10's energies, in the same gap, has (+2/+1) at 0.84 eV; (+1/0) at 1.08 eV; (0/−2) at 2.35 eV.", "At a charge of −2, it has 1 Mo at 1.97 Å, 1 Te at 2.08 Å, 1 Zn at 2.25 Å and 1 O at 2.40 Å, and one O atom has moved 0.9 Å away from it. At a charge of 0, it has 1 O at 1.49 Å. At a charge of +1, with one unpaired electron and 85% of the atoms' spin on two O, it has 1 O at 1.36 Å. At a charge of +2, it has 1 O at 1.38 Å, and one O atom has moved 0.9 Å towards it.", "At a charge of +1, HSE06 leaves a force of 2.2 eV/Å, net of any in the perfect cell, on an atom, so that state might gain up to some tenths of an eV by relaxing.", "The charge +1 is stable by only 0.05 eV, which is within this method's error, so it may not be stable at all. In such a compound of Mo, HSE06's gap may be too wide as well as too narrow, and the levels' depths err with it."]}, "run_times": {"this_property": ["Our DFT code, r²SCAN single point, 2 runs (18 atoms): 11 s (48 k-points) and 30 s (150 k-points) on 4 vCPUs (Intel Xeon 6975P-C).", "Our DFT code, r²SCAN single point with band energies (18 atoms, 48 k-points, bands at 71 k-points): 10 s on 16 vCPUs (AMD EPYC).", "Our DFT code, r²SCAN single point with band energies, 3 runs (18 atoms): from 12 s (48 k-points, bands at 17 k-points) to 40 s (48 k-points, bands at 46 k-points) on 4 vCPUs (Intel Xeon), summing to 71 s.", "Our DFT code, HSE06 single point with band energies (18 atoms, 24 k-points, bands at 7 k-points): 1.7 min on 16 vCPUs (AMD EPYC).", "Our DFT code, r²SCAN DFPT Γ-point phonons, permittivity and Born charges with their ground state (18 atoms, 48 k-points, further k-points of its own for the field's response): 4.5 min on 4 vCPUs (Intel Xeon Platinum 8488C).", "pydefect, finite-size charge corrections, 19 runs: 2 to 3 s each on 4 vCPUs, summing to 41 s.", "Its runs, timed or not, include those on the perfect crystal, and the semilocal search for the defect's structures."]}}